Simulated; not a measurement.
{"material": "amorphous SiO₂/largely crystalline HfO₂ with an oxide layer of 50% Lu and 50% Pm", "family": "dipole layers between amorphous silica and largely crystalline hafnia", "design": {"dopant": "Lu", "codopant": "Pm", "share": 50}, "added_cations_1e14_per_cm2": {"Lu": 3.63, "Pm": 3.63}, "method": "Learned potentials made this structure. NEP89 quenched the two films, and PET-MAD relaxed them, and then, with every mass set to 25 u, melted the middle of the stack at 5000 K, held it at 3200 K for 4.5 ps, cooled it to 1400 K in 9 ps and then to 100 K, and relaxed it. r²SCAN in our DFT code at 500 eV (PAW, Γ point, dipole correction) then relaxed it for up to 12 steps, towards 0.12 eV/Å. Atoms tagged 0 stayed where the potentials put them, and those tagged 2 moved as one body. The undoped stacks' and crystalline oxides' values were calculated beforehand in our DFT code, with the same PAW files. A threshold shift is the vacuum step of a blank, which is the same stack with a layer of HfO₂, less this stack's. The learned potential is poor for open 4f shells, so it melted La in place of Pm, and only the DFT relaxation tells the two apart. There Pm is trivalent, with its 4f electrons held in the core, so their levels are left out of the gap.", "check_against_measurements": "This method missed its check: for six elements, differences between mean shifts were 0.32 V off, where 0.25 was allowed and predicting no change gives 0.44. That supports a large change's direction, and not its size. The other quantities are unchecked. No measured shift was compared for Lu. No measured shift was compared for Pm.", "limits": "There is no silicon channel, gate metal or fixed charge, and the layer was put at the interface by hand. The potentials have no explicit long-range electrostatics. PET-MAD's energies favour large dipoles more than r²SCAN's do, so it probably exaggerates differences between layers. The slab's free faces can set its gap. The melt's height is fixed by an assumed volume for each oxide, which the added thickness mostly repeats.", "note": "This is one small glass. Its step scatters from glass to glass by 0.6 to 1.2 V, depending on the layer, so only the mean of many is a prediction. A state's shares are as our DFT code divides it among the atoms, and another division would give other shares.", "caution": "Some of these results are doubtful; see the notes after them.", "zero_of_the_shifts": "The blank only adds HfO₂ to HfO₂, which should shift nothing, yet its vacuum step lies 0.26 ± 0.05 V from that of the stack with no layer, for an unknown cause. So the zero of these shifts is unsure by about that much, and those from the blank were mostly more negative than the measured ones.", "threshold_shift_of_all_cells_V": {"mean": -0.48, "standard_error": 0.073, "cells": 127, "mean_from_the_stack_with_no_layer": -0.215}, "r2SCAN": {"vacuum_step_hafnia_less_silica_eV": -1.552, "slab_gap_eV": 3.586, "highest_filled_state_shares": {"O": 0.95, "Si": 0.04, "Hf": 0.0, "Pm": 0.0, "Lu": 0.01}, "lowest_empty_state_shares": {"O": 0.42, "Si": 0.0, "Hf": 0.57, "Pm": 0.0, "Lu": 0.0}, "threshold_shift_V": 0.032, "largest_force_left_eV_per_angstrom": 0.291, "dopants": {"Lu": {"effective_coordination_number": 5.74, "oxygen_bond_angstrom": 2.219, "share_of_its_oxygens_on_Si": 0.45, "share_of_its_oxygens_on_Hf": 0.59}, "Pm": {"effective_coordination_number": 5.14, "oxygen_bond_angstrom": 2.369, "share_of_its_oxygens_on_Si": 0.74, "share_of_its_oxygens_on_Hf": 0.32}}, "Si_O_Si_bridges": 40, "oxygens_on_one_Si": 16, "O_O_bonds": 0}, "structure_from_the_learned_potentials": {"cell_angstrom": [10.5, 10.5, 29.0], "elements": "O Si O Si O O O Si O O Si Si O O Si Si O Si O Si O O O O O O Si O O Si Si O Si O O O O O O O O O Si O Si Si Si Si O O O O O O O O Si Si O O O O Si Si O O Si O O O O Si O O Hf O Hf O O O O O O O Hf Hf O Hf O O O O O O O O O O O Hf O Hf O O O Hf Hf O Hf O Hf O O O O Hf O O O O O Hf Hf Hf O Hf O Hf O O O O O Hf Hf O Hf Hf Hf O Hf O Hf O O Pm O O O Lu O Lu O Lu Lu O O Pm O Pm O O O Pm", "tags": "10011010111001110001011000111001110010000001100101111000100010110011111012112111111111122212211122222221211122212221212122211111222121122221112211111111111111111111", "positions_angstrom": [[7.628, 0.066, 10.247], [8.084, 5.656, 6.519], [2.458, 1.23, 7.716], [1.649, 1.996, 11.085], [4.281, 6.326, 9.836], [4.621, 7.228, 5.424], [2.293, 2.857, 9.843], [8.967, 0.831, 7.104], [2.422, 10.172, 14.47], [6.42, 8.334, 10.618], [2.634, 5.371, 13.416], [7.81, 8.662, 6.721], [7.625, 8.585, 8.354], [8.418, 6.587, 10.589], [4.362, 6.526, 11.436], [6.799, 9.389, 9.48], [8.011, 5.58, 8.148], [2.859, 3.557, 5.686], [8.404, 7.239, 6.192], [8.852, 10.347, 15.617], [5.014, 1.647, 7.162], [1.271, 5.496, 16.22], [0.39, 2.839, 11.715], [6.356, 9.006, 6.089], [0.539, 3.223, 7.884], [4.599, 8.04, 7.888], [7.108, 1.453, 10.904], [9.472, 4.309, 9.942], [5.936, 6.2, 11.888], [5.016, 5.669, 5.838], [3.93, 6.607, 8.314], [9.902, 9.235, 10.896], [1.232, 7.392, 9.201], [3.408, 5.349, 11.993], [9.648, 1.973, 6.155], [4.716, 5.544, 7.416], [1.062, 0.624, 10.39], [10.43, 6.488, 8.872], [6.643, 5.344, 5.754], [5.637, 10.237, 8.677], [2.336, 6.854, 8.072], [2.965, 3.714, 7.298], [6.07, 1.26, 8.309], [8.34, 2.397, 11.276], [7.164, 7.187, 11.501], [10.417, 3.417, 6.365], [4.815, 8.59, 6.358], [1.087, 9.416, 14.933], [9.85, 0.458, 8.398], [3.984, 8.001, 11.953], [1.321, 8.446, 16.26], [2.628, 1.424, 12.216], [1.443, 7.293, 10.807], [3.967, 4.629, 5.091], [7.546, 1.38, 7.662], [0.984, 8.976, 8.963], [6.695, 0.963, 13.889], [3.644, 0.997, 6.573], [3.87, 9.921, 6.143], [9.304, 4.615, 6.134], [6.359, 1.088, 12.311], [1.226, 3.705, 5.383], [9.078, 5.746, 9.337], [9.451, 3.577, 11.38], [8.76, 9.914, 6.316], [3.258, 1.998, 5.327], [0.011, 10.076, 9.656], [5.392, 0.518, 14.804], [6.117, 2.073, 9.745], [3.627, 6.15, 14.427], [7.86, 10.316, 14.272], [2.073, 2.758, 8.25], [4.971, 2.473, 20.193], [3.166, 9.161, 22.087], [4.849, 3.751, 18.475], [8.256, 10.435, 19.868], [1.413, 8.046, 22.372], [2.994, 7.703, 18.325], [8.465, 7.792, 20.232], [1.375, 7.871, 20.258], [8.382, 1.005, 16.614], [9.986, 5.167, 17.967], [3.158, 10.214, 18.163], [4.966, 10.393, 19.987], [3.302, 1.051, 19.745], [3.147, 6.298, 19.78], [4.91, 7.717, 20.105], [10.164, 0.134, 23.475], [8.412, 4.231, 23.901], [4.911, 4.23, 23.909], [2.839, 2.752, 18.815], [8.415, 1.425, 23.85], [1.416, 9.485, 23.899], [0.612, 8.585, 13.614], [8.594, 6.05, 15.343], [8.356, 2.422, 20.276], [10.163, 9.161, 22.086], [8.412, 9.483, 23.901], [4.913, 6.674, 23.852], [3.165, 5.381, 23.477], [10.16, 1.384, 21.891], [3.166, 0.13, 23.478], [1.41, 6.675, 23.844], [6.531, 4.965, 18.199], [1.409, 1.426, 23.848], [10.02, 1.097, 19.748], [10.14, 6.311, 19.802], [10.413, 0.009, 15.242], [6.664, 0.132, 23.477], [3.166, 3.911, 22.086], [8.412, 2.795, 22.375], [1.431, 0.279, 20.04], [6.66, 3.912, 22.088], [3.165, 1.384, 21.895], [4.914, 9.482, 23.905], [1.397, 3.98, 17.79], [6.658, 6.635, 21.895], [10.151, 7.741, 18.341], [6.661, 9.163, 22.085], [4.69, 2.65, 16.668], [10.163, 6.633, 21.891], [8.412, 8.046, 22.375], [6.662, 5.38, 23.479], [1.428, 9.136, 18.614], [4.921, 7.978, 16.476], [6.334, 1.475, 16.476], [8.404, 5.261, 20.082], [4.901, 8.868, 18.305], [1.416, 4.233, 23.901], [3.165, 6.634, 21.894], [4.917, 1.425, 23.854], [6.798, 7.757, 18.297], [8.415, 6.672, 23.845], [8.426, 8.977, 18.507], [6.615, 6.318, 19.752], [10.164, 3.909, 22.086], [4.913, 8.044, 22.376], [1.415, 2.795, 22.374], [10.164, 5.381, 23.474], [1.347, 2.812, 16.192], [6.589, 1.092, 19.799], [6.327, 10.352, 17.841], [4.912, 2.794, 22.378], [6.662, 1.386, 21.894], [3.367, 5.12, 17.855], [3.121, 1.914, 14.871], [8.607, 8.835, 16.297], [7.101, 2.302, 14.699], [7.949, 7.623, 12.837], [3.104, 6.762, 16.314], [4.816, 5.179, 20.047], [10.164, 6.816, 16.436], [10.464, 2.708, 18.738], [10.166, 7.34, 12.143], [8.423, 3.797, 18.582], [6.685, 2.441, 18.267], [9.231, 4.599, 12.58], [6.912, 7.409, 15.056], [2.358, 3.828, 13.874], [0.033, 4.111, 14.457], [1.412, 5.231, 19.763], [1.081, 5.937, 13.335], [10.21, 10.197, 18.278], [2.363, 9.465, 12.06]]}, "structure_after_r2SCAN": {"cell_angstrom": [10.5, 10.5, 29.0], "elements": "O Si O Si O O O Si O O Si Si O O Si Si O Si O Si O O O O O O Si O O Si Si O Si O O O O O O O O O Si O Si Si Si Si O O O O O O O O Si Si O O O O Si Si O O Si O O O O Si O O Hf O Hf O O O O O O O Hf Hf O Hf O O O O O O O O O O O Hf O Hf O O O Hf Hf O Hf O Hf O O O O Hf O O O O O Hf Hf Hf O Hf O Hf O O O O O Hf Hf O Hf Hf Hf O Hf O Hf O O Pm O O O Lu O Lu O Lu Lu O O Pm O Pm O O O Pm", "tags": "10011010111001110001011000111001110010000001100101111000100010110011111012112111111111122212211122222221211122212221212122211111222121122221112211111111111111111111", "positions_angstrom": [[7.589, 0.195, 10.25], [8.084, 5.656, 6.519], [2.458, 1.23, 7.716], [1.53, 1.91, 11.084], [4.34, 6.425, 9.842], [4.621, 7.228, 5.424], [2.205, 2.772, 9.864], [8.967, 0.831, 7.104], [1.841, 10.221, 14.403], [6.479, 8.404, 10.666], [2.767, 5.278, 13.357], [7.81, 8.662, 6.721], [7.625, 8.585, 8.354], [8.323, 6.521, 10.546], [4.336, 6.636, 11.437], [6.84, 9.438, 9.495], [8.011, 5.58, 8.148], [2.859, 3.557, 5.686], [8.404, 7.239, 6.192], [8.129, 9.972, 15.237], [5.014, 1.647, 7.162], [0.619, 5.456, 15.937], [0.279, 2.789, 11.713], [6.356, 9.006, 6.089], [0.539, 3.223, 7.884], [4.599, 8.04, 7.888], [6.996, 1.588, 10.856], [9.483, 4.279, 9.857], [5.886, 6.351, 12.014], [5.016, 5.669, 5.838], [3.93, 6.607, 8.314], [9.7, 9.059, 10.716], [1.236, 7.4, 9.188], [3.484, 5.359, 11.926], [9.648, 1.973, 6.155], [4.716, 5.544, 7.416], [0.905, 0.516, 10.487], [10.43, 6.488, 8.872], [6.643, 5.344, 5.754], [5.637, 10.237, 8.677], [2.336, 6.854, 8.072], [2.965, 3.714, 7.298], [6.07, 1.26, 8.309], [8.18, 2.562, 11.344], [7.191, 7.229, 11.536], [10.417, 3.417, 6.365], [4.815, 8.59, 6.358], [0.52, 9.373, 14.729], [9.85, 0.458, 8.398], [3.904, 8.052, 12.059], [0.698, 8.398, 16.03], [2.489, 1.326, 12.225], [1.483, 7.304, 10.785], [3.967, 4.629, 5.091], [7.546, 1.38, 7.662], [0.984, 8.976, 8.963], [6.234, 0.984, 13.686], [3.644, 0.997, 6.573], [3.87, 9.921, 6.143], [9.304, 4.615, 6.134], [6.038, 1.28, 12.122], [1.226, 3.705, 5.383], [9.071, 5.742, 9.316], [9.401, 3.627, 11.323], [8.76, 9.914, 6.316], [3.258, 1.998, 5.327], [-0.087, 9.994, 9.628], [4.824, 0.689, 14.487], [6.078, 2.191, 9.648], [3.769, 5.912, 14.481], [7.185, 10.145, 13.912], [2.073, 2.758, 8.25], [4.319, 2.525, 19.877], [2.488, 9.227, 21.797], [4.206, 3.807, 18.202], [7.559, 10.489, 19.454], [0.736, 8.112, 22.083], [2.329, 7.682, 18.016], [7.832, 7.883, 19.933], [0.688, 7.899, 19.961], [7.564, 0.32, 16.492], [9.383, 5.164, 17.757], [2.461, 10.228, 17.901], [4.262, 10.43, 19.843], [2.618, 1.056, 19.483], [2.482, 6.315, 19.514], [4.207, 7.754, 19.84], [9.486, 0.199, 23.186], [7.735, 4.297, 23.612], [4.234, 4.296, 23.619], [2.168, 2.786, 18.584], [7.738, 1.491, 23.561], [0.738, 9.551, 23.609], [0.395, 8.51, 13.363], [7.615, 5.727, 15.442], [7.704, 2.464, 20.013], [9.485, 9.227, 21.796], [7.734, 9.549, 23.612], [4.235, 6.74, 23.562], [2.487, 5.447, 23.188], [9.483, 1.45, 21.601], [2.488, 0.196, 23.188], [0.733, 6.741, 23.554], [5.849, 5.038, 17.966], [0.732, 1.492, 23.558], [9.34, 1.103, 19.461], [9.48, 6.382, 19.529], [9.678, -0.215, 14.888], [5.986, 0.197, 23.188], [2.488, 3.977, 21.797], [7.734, 2.861, 22.086], [0.748, 0.298, 19.779], [5.982, 3.978, 21.798], [2.488, 1.45, 21.606], [4.236, 9.548, 23.615], [0.756, 3.954, 17.562], [5.98, 6.701, 21.606], [9.463, 7.731, 17.997], [5.983, 9.228, 21.796], [4.099, 2.648, 16.44], [9.485, 6.699, 21.601], [7.734, 8.112, 22.085], [5.984, 5.446, 23.19], [0.763, 9.135, 18.309], [4.262, 8.032, 16.202], [5.778, 1.492, 16.276], [7.731, 5.354, 19.826], [4.192, 8.892, 18.016], [0.738, 4.299, 23.611], [2.487, 6.7, 21.604], [4.239, 1.491, 23.564], [6.105, 7.898, 18.068], [7.737, 6.738, 23.556], [7.806, 9.02, 18.098], [5.942, 6.416, 19.482], [9.487, 3.975, 21.796], [4.236, 8.11, 22.087], [0.737, 2.861, 22.084], [9.487, 5.447, 23.185], [0.888, 2.779, 15.933], [5.879, 1.114, 19.525], [5.34, 10.538, 17.622], [4.235, 2.86, 22.088], [5.984, 1.452, 21.604], [2.702, 5.128, 17.583], [2.734, 1.792, 14.756], [7.948, 8.452, 15.849], [6.839, 2.161, 14.624], [8.021, 7.516, 12.866], [2.492, 6.758, 16.029], [4.145, 5.218, 19.795], [9.328, 6.638, 16.154], [9.787, 2.68, 18.4], [10.138, 7.099, 12.013], [7.767, 3.88, 18.347], [6.141, 2.486, 17.976], [9.361, 4.805, 12.416], [6.074, 7.01, 14.713], [2.381, 3.738, 13.708], [0.174, 4.085, 14.185], [0.754, 5.248, 19.515], [1.28, 5.981, 13.358], [9.591, 10.204, 17.988], [2.17, 9.433, 12.091]]}, "notes_on_the_results": {"known_limit": "Where our DFT code holds a lanthanide's 4f shell in the core, it uses pslibrary's PAW files with an added f projector. That projector was set by agreement with VASP, so a repeat in VASP isn't wholly independent. "}, "run_times": ["melt and quench of 2 cells with the learned potential PET-MAD, 64 runs (164 atoms): 2,799 to 5,466 s each on 4 vCPUs (AMD EPYC, Intel Xeon).", "r²SCAN relaxation in our DFT code, 128 runs (164 atoms): 192 to 1,588 s each on 16 vCPUs (AMD EPYC, Intel Xeon).", "HSE06 single point in our DFT code, 4 runs (164 atoms): 889 to 1,066 s each on 16 vCPUs (Intel Xeon)."]}